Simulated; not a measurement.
{"formula": "Rb2C2O4", "space_group": "Pbam", "property": "Bader charges", "method": {"name": "r²SCAN, with Bader's analysis of the density", "program": "our DFT code", "known_error": "In our tests on over 100 crystals, our DFT code's and VASP's mean charges of an element differed by 0.01 e in the median, and by about 0.3 e at most, in perchlorates, where our DFT code's match a calculation with all the electrons."}, "notes": ["A Bader charge is not an oxidation state: in a salt it's usually smaller, and in an alloy it also counts how the atoms share the space.", "Our own script averages the atoms' charges, and gives any maximum of the density on a bond between two like atoms of a non-metal or metalloid to those atoms.", "The remaining notes are on the crystal's structure and ground state.", "The gap in r²SCAN is typically 20 to 30% too narrow, by our tests."], "structure": {"cell": {"a": 6.307, "b": 11.304, "c": 3.601}, "sites": [["Rb", "4g", 0.0957, 0.1514, 0], ["C", "4h", 0.0682, 0.4411, 0.5], ["O", "4h", 0.0325, 0.6549, 0.5], ["O", "4h", 0.2338, 0.9524, 0.5]], "relaxed_in": "r²SCAN", "starting_structure": "a calculated one from the Materials Project"}, "values": {"mean_charges_e": {"Rb": 0.89, "C": 1.72, "O": -1.31}, "mean_basin_volumes_Å3": {"Rb": 24.8, "C": 5.5, "O": 16.9}}, "ground_state": {"method": "r²SCAN", "program": "our DFT code", "energy_above_hull_meV_per_atom": 29, "magnetic_order": "none"}, "run_times": {"this_property": ["Our DFT code, r²SCAN single point with Bader charges (16 atoms, 150 k-points): 18 s on 4 vCPUs (AMD EPYC)."]}}